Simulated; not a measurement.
{"material": "amorphous Al₆₈Ti₂₂Si₁₀ oxide", "family": "silicate glasses and oxynitrides", "design": {"base": "Al", "second": "Ti", "second_percent": 22, "third": "Si", "third_percent": 10, "fourth": null, "fourth_percent": 0, "nitrogen": 0}, "nominal_atomic_percent": {"Al": 25.56, "O": 62.41, "Si": 3.76, "Ti": 8.27}, "method": "One cell of this glass, which learned potentials quenched from the melt and DFT then relaxed. One cell's values scatter about the glass's. Springs kept the hot anions from pairing. So fast a quench leaves more disorder than a real glass has, and the composition may really crystallise or unmix. VASP then calculated the cells in r²SCAN+rVV10 at one k-point, without spin. A cell counts as relaxed if no force is over 0.15 eV/Å. A learned potential proposes how the ions follow a strain or a field, and directions in which it slides are pinned. That can leave one cell's modulus a fifth too high. The moduli are Voigt's averages, an upper bound. Neighbours are counted within 1.32 times the cation's usual distance to its three nearest anions, and their means are over the cations. The mean bond length averages each kind of bond's median. The formation energy is from the elements' crystals and molecules, whose runs had their own cutoff and k-meshes, with no correction. The electrons' responses are plain r²SCAN's. The spectrum is of independent electrons on a finer mesh, with the empty bands raised by HSE06's shift. Tauc's line is fitted where α is 30,000 to 200,000 per cm, and no gap is given where it ends well below the cells' lowest transitions. The index is at 633 nm, from ε∞ in a finite field, with that spectrum's dispersion.", "check_against_measurements": {"summary": "Against measurements on dense films and bulk glasses of oxides and oxynitrides, this method's mean error, and its root-mean-square error in a change, were: density 1% low and 5% (45 cases); Young's modulus 18% low and 21% (29 cases); index 1% high and 3% (34 cases); dielectric constant κ 3% low and 37% (76 cases); Tauc gap 13% low and 23% (31 cases, and 1 with no value). Over amorphous materials of all sorts, they were 1% high and 2% for 50 bond lengths, and 1% high and 13% for 53 coordination numbers. No formation energy or thermal conductivity was compared.", "properties": {"density": {"bar": "met", "least_change_taken_as_resolved": "12%"}, "Young's modulus": {"bar": "missed, with an error in a change of 21% (23% among films), against a bar of 11% and 64% for predicting no change", "least_change_taken_as_resolved": "26%"}, "refractive index": {"bar": "missed, with an error in a change of 4.1% among films, against a bar of 3.5% and 19% for predicting no change", "least_change_taken_as_resolved": "7%"}, "dielectric constant κ": {"bar": "missed, with an error in a change of 37% (45% among films), against a bar of 15% and 90% for predicting no change", "least_change_taken_as_resolved": "57%"}, "Tauc gap": {"bar": "missed, with an error in a change of 23%, against a bar of 9% and 39% for predicting no change", "least_change_taken_as_resolved": "26%"}, "mean bond length": {"bar": "missed, with an error in a change of 2.7% among films, against a bar of 2% and 22% for predicting no change", "least_change_taken_as_resolved": "4%"}, "mean coordination number": {"bar": "missed, with an error in a change of 13% (15% among films), against a bar of 10% and 69% for predicting no change", "least_change_taken_as_resolved": "17%"}}}, "atoms_in_the_cell": {"Al": 26, "O": 63, "Si": 4, "Ti": 8}, "density_g_per_cm3": 3.02, "youngs_modulus_gpa": 114.115, "mean_coordination": 4.5, "mean_bond_length_angstrom": 1.812, "formation_energy_ev_per_atom": -3.185, "static_dielectric_constant": 9.274, "refractive_index": 1.764, "tauc_gap_ev": 4.14, "bulk_modulus_gpa": 83.093, "shear_modulus_gpa": 44.888, "electronic_dielectric_constant": 3.026, "hse06_gap_between_levels_at_gamma_ev": 4.001, "failures": [], "structure_from_the_learned_potential": {"cubic_cell_side_angstrom": 10.66, "positions_angstrom": {"Al": [[2.462, 5.581, 5.663], [4.899, 0.919, 2.757], [8.967, 1.814, 7.149], [8.47, 3.896, 1.017], [7.867, 6.748, 2.625], [6.707, 3.846, 3.135], [1.316, 0.59, 6.932], [2.495, 7.072, 10.303], [10.195, 1.877, 4.537], [6.528, 5.498, 9.768], [5.131, 7.365, 1.188], [0.254, 8.012, 3.53], [8.421, 1.239, 1.914], [8.47, 7.407, 5.528], [7.647, 0.073, 9.191], [2.893, 2.707, 0.577], [0.011, 6.401, 1.37], [2.003, 10.571, 9.975], [0.42, 4.593, 10.137], [2.918, 7.027, 2.888], [4.89, 3.462, 8.346], [10.042, 9.451, 1.028], [6.883, 9.508, 0.845], [4.446, 6.509, 7.842], [4.274, 9.158, 9.404], [0.409, 8.213, 6.579]], "O": [[8.517, 10.158, 1.578], [3.9, 6.545, 6.169], [9.007, 1.066, 8.722], [0.787, 1.455, 3.439], [10.063, 8.43, 7.952], [1.492, 6.932, 6.192], [3.505, 2.893, 4.267], [8.65, 3.58, 7.023], [10.052, 3.425, 9.093], [1.281, 5.972, 0.138], [2.586, 1.348, 6.123], [0.503, 9.464, 2.465], [7.71, 5.085, 2.218], [4.793, 8.315, 7.902], [9.858, 3.561, 4.702], [7.436, 2.702, 1.942], [4.758, 8.957, 5.293], [7.513, 8.117, 6.804], [3.372, 0.183, 3.245], [7.67, 1.435, 6.109], [6.932, 9.98, 4.92], [2.255, 0.934, 0.841], [7.313, 7.381, 4.199], [8.684, 1.122, 3.752], [10.416, 1.237, 6.226], [9.526, 7.205, 2.645], [6.453, 10.426, 7.952], [9.959, 4.837, 0.9], [10.22, 5.86, 8.927], [4.625, 1.828, 1.266], [2.966, 5.486, 3.917], [2.059, 4.003, 6.154], [6.126, 2.333, 8.901], [10.041, 8.243, 5.111], [1.675, 9.485, 6.587], [5.122, 4.406, 2.894], [8.055, 9.12, 9.879], [5.528, 5.151, 8.325], [7.794, 6.451, 8.928], [6.874, 7.919, 1.779], [2.332, 8.285, 4.148], [9.482, 2.113, 0.776], [5.6, 5.945, 0.393], [2.731, 3.794, 1.905], [1.286, 3.048, 10.439], [10.086, 7.827, 0.278], [4.424, 3.155, 6.748], [5.342, 8.783, 0.061], [7.77, 4.247, 10.035], [1.172, 6.783, 2.651], [4.709, 7.539, 3.053], [8.957, 5.808, 6.038], [2.519, 8.846, 9.834], [7.292, 4.128, 4.747], [1.255, 0.875, 8.659], [3.9, 0.219, 9.458], [3.173, 6.367, 8.926], [6.063, 1.645, 3.899], [0.193, 10.541, 10.598], [3.902, 2.992, 9.779], [6.739, 0.489, 0.007], [3.334, 7.248, 1.171], [5.9, 10.106, 2.416]], "Si": [[3.6, 4.108, 3.2], [3.141, 2.814, 5.862], [7.274, 0.908, 4.681], [8.674, 4.296, 5.497]], "Ti": [[10.57, 1.774, 9.947], [9.15, 7.709, 9.276], [8.854, 4.787, 8.506], [5.956, 8.695, 3.663], [1.771, 0.304, 2.541], [6.174, 9.228, 6.713], [3.057, 8.327, 5.766], [5.152, 1.473, 10.138]]}}, "structure_relaxed_by_dft": {"cubic_cell_side_angstrom": 10.663, "positions_angstrom": {"Al": [[2.457, 5.588, 5.662], [4.901, 0.936, 2.76], [8.989, 1.839, 7.164], [8.46, 3.89, 1.029], [7.858, 6.746, 2.634], [6.701, 3.835, 3.145], [1.315, 0.596, 6.932], [2.491, 7.057, 10.301], [10.206, 1.873, 4.525], [6.53, 5.49, 9.767], [5.13, 7.381, 1.205], [0.248, 8.012, 3.529], [8.419, 1.229, 1.921], [8.468, 7.434, 5.513], [7.664, 0.064, 9.193], [2.898, 2.696, 0.576], [0.006, 6.386, 1.38], [2.01, 10.559, 9.973], [0.423, 4.586, 10.145], [2.912, 7.022, 2.885], [4.89, 3.462, 8.343], [10.041, 9.441, 1.027], [6.888, 9.516, 0.851], [4.44, 6.509, 7.837], [4.285, 9.156, 9.418], [0.4, 8.221, 6.579]], "O": [[8.524, 10.155, 1.579], [3.887, 6.566, 6.166], [9.022, 1.063, 8.728], [0.789, 1.433, 3.425], [10.07, 8.43, 7.959], [1.476, 6.94, 6.169], [3.49, 2.891, 4.258], [8.685, 3.607, 7.013], [10.045, 3.411, 9.105], [1.271, 5.969, 0.142], [2.6, 1.343, 6.129], [0.5, 9.454, 2.455], [7.707, 5.081, 2.232], [4.823, 8.3, 7.935], [9.861, 3.556, 4.676], [7.435, 2.692, 1.95], [4.753, 8.951, 5.314], [7.525, 8.133, 6.805], [3.378, 0.174, 3.227], [7.694, 1.446, 6.125], [6.902, 10.0, 4.934], [2.251, 0.93, 0.826], [7.297, 7.398, 4.2], [8.681, 1.117, 3.758], [10.429, 1.253, 6.224], [9.519, 7.201, 2.65], [6.461, 10.439, 7.957], [9.952, 4.823, 0.9], [10.224, 5.861, 8.938], [4.618, 1.831, 1.261], [2.973, 5.492, 3.919], [2.064, 4.006, 6.161], [6.132, 2.34, 8.898], [10.036, 8.275, 5.108], [1.663, 9.497, 6.58], [5.12, 4.407, 2.891], [8.047, 9.11, 9.884], [5.518, 5.153, 8.335], [7.804, 6.432, 8.925], [6.875, 7.934, 1.795], [2.318, 8.305, 4.133], [9.489, 2.097, 0.786], [5.628, 5.977, 0.396], [2.727, 3.793, 1.895], [1.284, 3.039, 10.437], [10.077, 7.815, 0.281], [4.435, 3.153, 6.742], [5.336, 8.804, 0.09], [7.766, 4.236, 10.052], [1.167, 6.778, 2.655], [4.694, 7.578, 3.056], [8.976, 5.835, 5.962], [2.528, 8.837, 9.85], [7.288, 4.113, 4.756], [1.262, 0.87, 8.661], [3.909, 0.214, 9.456], [3.153, 6.361, 8.909], [6.056, 1.661, 3.916], [0.194, 10.525, 10.594], [3.908, 2.985, 9.776], [6.755, 0.493, 0.003], [3.339, 7.22, 1.167], [5.925, 10.132, 2.423]], "Si": [[3.593, 4.111, 3.193], [3.146, 2.815, 5.858], [7.274, 0.927, 4.7], [8.685, 4.31, 5.476]], "Ti": [[10.583, 1.755, 9.968], [9.157, 7.702, 9.282], [8.87, 4.775, 8.529], [5.963, 8.723, 3.672], [1.771, 0.285, 2.523], [6.169, 9.229, 6.732], [3.047, 8.347, 5.746], [5.165, 1.475, 10.136]]}}, "run_times": ["melt and quench on the learned potential PET-MAD-S 1.6 (with VASP's single points, to correct its pressure), 6 runs (101 to 104 atoms): 3,014 to 10,109 s each on 4 vCPUs (AMD EPYC, Intel Xeon).", "r²SCAN+rVV10 relaxation in VASP, 6 runs (101 to 104 atoms): 365 to 1,616 s each on 16 vCPUs (AMD EPYC).", "r²SCAN response to a field in VASP, 4 runs (101 atoms): 551 to 1,311 s each on 16 vCPUs (AMD EPYC, Intel Xeon).", "r²SCAN+rVV10 force constants in VASP, 4 runs (101 atoms): 453 to 681 s each on 16 vCPUs (AMD EPYC).", "r²SCAN+rVV10 elastic constants in VASP, 6 runs (101 to 104 atoms): 713 to 1,171 s each on 16 vCPUs (AMD EPYC, Intel Xeon).", "HSE06 levels in VASP, 4 runs (101 atoms): 119 to 214 s each on 16 vCPUs (AMD EPYC, Intel Xeon).", "r²SCAN optical spectrum in VASP, 4 runs (101 atoms): 401 to 751 s each on 16 vCPUs (AMD EPYC, Intel Xeon)."]}